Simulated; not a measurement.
{"formula": "Sc2Ti4Ga3N3", "space_group": "C2/c", "property": "plasma frequency and Fermi velocity", "method": {"name": "r²SCAN", "program": "The DFT code and BoltzTraP2 26.3.1", "known_error": "In our tests on 28 metals, its plasma frequencies missed the measured ones by 13% in the median and were mostly too high, most of all in the magnets Fe and FeSn, at 1.7 and 2.6 times the measured."}, "notes": ["BoltzTraP2 interpolated the bands from 1357 irreducible k-points. The sums over the Fermi surface are at 300 K, without spin–orbit coupling. The plasma frequency is Drude's, unscreened. All electrons are taken to have one mean free path λ, which isn't calculated. Correlations that make electrons heavier are left out."], "structure": {"cell": {"a": 9.267, "b": 5.346, "c": 13.617, "beta": 103.2}, "sites": [["Sc", "8f", 0.0464, 0.081, 0.8982], ["Ti", "8f", 0.1098, 0.4112, 0.0797], ["Ti", "8f", 0.2261, 0.4191, 0.4203], ["Ga", "4e", 0, 0.478, 0.25], ["Ga", "8f", 0.2196, 0.1356, 0.2508], ["N", "4c", 0.25, 0.25, 0], ["N", "8f", 0.0838, 0.2513, 0.4999]], "relaxed_in": "r²SCAN", "starting_structure": "a calculated one from the Open Quantum Materials Database"}, "values": {"plasma_frequency_eV": 2.61, "rms_fermi_velocity_1e5_m_per_s": 3.06, "resistivity_times_mean_free_path_1e-16_ohm_m2": 23.5, "lowest_plasma_frequency_eV": 1.55, "highest_plasma_frequency_eV": 3.2, "resistivity_times_mean_free_path_along_best_axis_1e-16_ohm_m2": 16.2, "resistivity_times_mean_free_path_along_worst_axis_1e-16_ohm_m2": 58.5}, "ground_state": {"method": "r²SCAN", "program": "dft", "energy_above_hull_meV_per_atom": 0, "magnetic_order": "none"}, "notes_on_the_results": {"notes": ["The plasma frequency is 3.20 eV at 3° from a, 2.78 along b and 1.55 at 3° from the normal to the ab plane, with a root mean square of 2.61. On their own k-mesh, these sums have 0.38 states per eV and atom at the Fermi level.", "The resistivity times λ is 16.2 × 10⁻¹⁶ Ω m² at 2° from a, 20.4 along b and 58.5 at 2° from the normal to the ab plane, with a harmonic mean of 23.5."]}, "run_times": {"this_property": ["r²SCAN single point with band energies, 8 runs (24 atoms, 160 k-points): from 23 s (bands at 70 k-points) to 90 s (bands at 679 k-points) on 16 vCPUs, summing to 8.7 min.", "BoltzTraP2, band interpolation and Boltzmann transport, 4 runs (24 atoms, 9 bands): from 3 s (70 irreducible k-points) to 10 s (1,357 irreducible k-points) on 4 vCPUs (AMD EPYC), summing to 21 s.", "Together these used 2.3 vCPU-hours."]}}